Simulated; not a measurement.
{"material": "amorphous Zr₇₉Si₂₁ oxide", "nominal_atomic_percent": {"O": 66.67, "Si": 7.0, "Zr": 26.33}, "how_its_cells_were_made": "The learned potential PET-MAD-S 1.6 cooled 6 melts of about 100 atoms (starting temperature 3300 to 4000 K) at 73 to 89 K/ps, with its pressure corrected to DFT's, to 45% of their starting temperature, and then to 300 K in a few ps. VASP, in r²SCAN+rVV10 without spin, then relaxed each glass's atoms and volume at 0 K. Springs kept the hot anions from pairing. So fast a quench leaves more disorder than a real glass has, and the composition may really crystallise or unmix.", "cell": "Number 6 of 6. One cell's values scatter about the glass's.", "atoms_in_the_cell": {"O": 66, "Si": 7, "Zr": 26}, "structure": {"method": "A learned potential's quench, last relaxed in r²SCAN+rVV10 by our DFT code.", "cubic_cell_side_angstrom": 10.731, "positions_angstrom": {"O": [[5.96, 8.09, 6.97], [4.9, 6.91, 5.1], [1.83, 0.24, 4.45], [10.3, 8.38, 8.37], [6.59, 6.52, 1.09], [10.23, 1.14, 5.21], [4.89, 10.24, 5.02], [10.29, 5.72, 7.69], [10.12, 0.42, 7.97], [9.81, 4.68, 10.51], [8.5, 7.41, 6.66], [2.17, 4.23, 8.76], [0.35, 2.32, 9.6], [7.46, 4.67, 7.17], [7.32, 2.72, 4.76], [4.55, 2.35, 6.1], [9.27, 1.18, 2.89], [2.17, 3.92, 6.24], [3.11, 6.76, 6.96], [4.23, 0.19, 2.71], [10.64, 8.44, 0.73], [1.52, 4.66, 1.76], [3.21, 10.25, 0.33], [7.23, 4.45, 10.0], [3.4, 4.89, 0.08], [8.42, 2.36, 8.99], [7.21, 1.12, 6.67], [9.3, 6.2, 1.86], [6.94, 4.64, 2.92], [7.35, 6.83, 4.42], [10.67, 3.68, 4.13], [1.09, 0.06, 2.07], [8.65, 8.7, 2.91], [5.51, 8.62, 2.84], [4.2, 5.39, 3.14], [5.73, 4.54, 5.23], [8.1, 9.69, 5.54], [1.48, 6.47, 10.0], [3.43, 8.17, 9.45], [4.9, 10.21, 7.73], [9.51, 0.53, 0.25], [0.05, 7.63, 3.07], [1.06, 10.01, 9.87], [2.43, 2.64, 3.55], [2.8, 1.36, 9.23], [5.47, 3.51, 0.91], [5.46, 6.5, 9.17], [8.38, 6.62, 9.05], [8.38, 8.35, 0.46], [2.47, 8.03, 1.94], [5.54, 0.74, 0.36], [2.9, 8.5, 4.59], [8.13, 2.7, 1.08], [2.27, 1.38, 6.54], [9.95, 6.0, 4.95], [3.13, 1.92, 1.07], [4.98, 2.74, 3.42], [6.8, 0.23, 3.37], [10.1, 3.17, 7.37], [0.13, 2.38, 1.44], [1.73, 5.71, 4.61], [5.41, 2.51, 8.61], [0.15, 9.11, 5.18], [2.31, 9.5, 7.2], [4.42, 4.65, 7.4], [7.61, 9.37, 9.01]], "Si": [[4.13, 0.62, 1.11], [6.23, 3.6, 3.94], [9.96, 1.95, 8.48], [9.47, 7.11, 7.91], [5.47, 10.09, 3.49], [9.35, 1.69, 1.36], [9.43, 7.88, 1.75]], "Zr": [[1.53, 9.11, 3.38], [0.28, 4.55, 5.99], [1.92, 8.26, 0.13], [5.79, 6.68, 3.08], [3.21, 2.79, 7.76], [1.37, 0.99, 0.21], [6.88, 9.9, 7.2], [6.42, 2.46, 10.37], [1.15, 4.58, 10.47], [3.29, 10.18, 8.84], [9.24, 7.97, 4.69], [8.2, 0.82, 4.69], [3.67, 3.91, 1.84], [6.65, 6.35, 6.21], [0.38, 5.54, 3.18], [3.93, 8.53, 6.21], [7.91, 4.85, 1.11], [3.55, 5.33, 5.49], [6.31, 2.97, 6.83], [0.58, 1.72, 3.51], [0.78, 10.66, 6.36], [3.57, 1.41, 4.65], [6.83, 7.56, 10.01], [3.54, 5.98, 8.92], [9.62, 9.52, 9.92], [8.82, 4.46, 8.74]]}}, "density": {"method": "The volume that VASP's r²SCAN+rVV10 gave after the learned potential's quench.", "known_error": "It was 4% from the measured density (root mean square) in 45 oxide glasses and dense films.", "g_per_cm3": 4.87}, "thermal_conductivity": {"method": "Calculated by the harmonic theory of Allen and Feldman, in r²SCAN+rVV10 without spin, by our plane-wave PAW DFT code. That relaxed the cell's atoms again at its volume, to 0.003 eV/Å, and found its force constants by perturbation theory, at 500 eV and Γ. They were interpolated to 4×4×4 wavevectors, with the long-ranged forces of the Born charges. A mode's diffusivity sums its couplings to the others by the heat flux, and we gave that sum's delta function a Gaussian's standard deviation of 1.2 meV, which is four spacings of the lower half of the modes. The modes have Bose–Einstein statistics, and the structure is frozen at every temperature. Anharmonicity, the long free paths of sound waves, any electrons' heat and a film's interfaces are left out.", "known_error": "It usually reads low, and it failed its check on films. For about 55 bulk oxide glasses at room temperature, it gave a median 0.8 of the measured value, and 0.65 to 1.1 for eight in ten. About a quarter of those were measured as diffusivities, which we multiplied by our own heat capacities. For 19 oxide and nitride films the median was 0.8 too, but that range was 0.5 to 1.6, and it predicted the changes between one laboratory's films no better than assuming none. In–Zn and In–Ga–Zn oxides read 0.45 to 0.75, and no oxide of Hf or Zr could be checked. Other temperatures are nearly unchecked, and the cold values can be much lower still, as Si₃N₄'s was at 100 K.", "at_300_k_w_per_m_k": 0.949, "along_x_y_and_z_at_300_k_w_per_m_k": [0.876, 0.93, 1.04], "by_temperature_w_per_m_k": {"100 K": 0.457, "150 K": 0.65, "200 K": 0.786, "250 K": 0.881, "300 K": 0.949, "400 K": 1.03, "500 K": 1.08, "600 K": 1.11}}, "dielectric_response": {"method": "Perturbation theory in r²SCAN+rVV10 by our DFT code, on a shifted 2×2×2 mesh, with the ions' part from the harmonic modes at Γ. One soft mode can dominate that part in a cell.", "known_error": "These weren't themselves checked against measurements. In 356 oxide cells both constants were a median 2% above those of a method in VASP, whose static constant erred by about 25% against measured oxides. That one was 1.6 to 1.8 times too high for five of nine films with much La or Zr, and only 0.4 to 0.6 of the four highest measured constants, those of Nb₂O₅, SrTa₂O₆, LaLuO₃ and a bismuth borate.", "electronic_dielectric_constant": 4.2, "static_dielectric_constant": 18.8, "mean_born_charges_e": {"O": -2.39, "Si": 3.59, "Zr": 5.11}}, "run_times": ["r²SCAN+rVV10 relaxation, perturbation theory with a field and Allen–Feldman sums in our DFT code (99 atoms): 595 s on 16 vCPUs (AMD EPYC)."]}